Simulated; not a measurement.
{"formula": "FeP2", "space_group": "Pnnm", "property": "point defect", "of": {"defect": "Si on P's site"}, "method": {"name": "r²SCAN supercell at one k-point, searched from several starting structures in PBEsol, corrected for its size, and set against HSE06's band edges", "program": "VASP 6.6.1, with our DFT code for the band edges and the permittivity, and pydefect 0.10.1 for the correction", "known_error": "Twenty-four acceptors' levels were 0.26 eV from measured ones on average, and mostly too deep; formation energies were 0.5 eV off for Schottky and Frenkel pairs, nearly all in halides, and a like calculation of neutral oxygen vacancies was 0.8 eV off."}, "notes": ["Charges from +1 to −1 were calculated, in a supercell of 72 atoms whose images lie 9.9 Å apart. There, at one mean-value k-point, away from Γ, VASP relaxed nine defect structures with PBEsol, and then, with r²SCAN, the best at each charge that the defect held. A relaxation stops, often at its first step in the second functional, once it is predicted to gain under 4 meV more in the first or 8 meV in the second, and that gain is counted. One that runs out of steps may have up to 50 meV left. The size correction (after Kumagai and Oba) uses a static permittivity of 27 to 37 by axis."], "caution": "Some of these results are doubtful; see the notes after them.", "values": {"host_band_gap_eV": 1.57, "stable_charges": [1, 0, -1], "transition_levels": [{"charges": "+1/0", "above_valence_band_eV": 0.41, "below_conduction_band_eV": 1.16}, {"charges": "0/-1", "above_valence_band_eV": 0.69, "below_conduction_band_eV": 0.88}], "formation_energy_with_fermi_level_at_valence_band_top_eV": {"+1": 0.69, "0": 1.1, "-1": 1.79}, "formation_energy_with_fermi_level_in_mid_gap_eV": 1.01, "growth_for_these_energies": {"favours_the_defect": "most", "chemical_potentials_from_elements_at_0_K_eV": {"Si": -0.18, "P": -0.4}, "in_equilibrium_with": ["solid FeSi₂ from the Materials Project"]}, "unpaired_electrons": {"+1": 0, "0": 1, "-1": 0}, "capture_of_a_carrier": {"charge_before": 0, "captures": "electron", "zero_phonon_line_eV": 0.88, "relaxation_energy_eV": 0.14, "mean_phonon_energy_meV": 52, "huang_rhys_factor": 2.7, "classical_barrier_to_nonradiative_capture_eV": 0.96, "emission_peak_if_radiative_eV": 0.74, "emission_width_at_300_K_eV": 0.23}}, "structure": {"cell": {"a": 4.928, "b": 5.633, "c": 2.718}, "sites": [["Fe", "2a", 0, 0, 0], ["P", "4g", 0.1713, 0.3692, 0]], "relaxed_in": "r²SCAN", "starting_structure": "a calculated one from the Materials Project"}, "ground_state": {"method": "r²SCAN", "program": "our DFT code", "energy_above_hull_meV_per_atom": 0, "magnetic_order": "none"}, "notes_on_the_results": {"notes": ["Aligned by the mean electrostatic potential, HSE06's valence-band top lies 0.52 eV below r²SCAN's, and its conduction-band bottom 0.40 eV above r²SCAN's, whose gap is 0.65 eV with the supercell's settings. Unless it is said below, a deep level stays put while those edges move, so its depth changes by that edge's shift.", "At a charge of −1, it has 3 P at 2.26 to 2.68 Å and 3 Fe at 2.28 to 2.32 Å, where P had 3 Fe at 2.24 Å and 3 P at 2.24 to 2.72 Å. At a charge of 0, with one unpaired electron and 50% of the atoms' spin on one Fe, it has 3 Fe at 2.29 Å and 3 P at 2.30 to 2.68 Å, where P had 3 Fe at 2.24 Å and 3 P at 2.24 to 2.72 Å. At a charge of +1, it has 3 Fe at 2.22 to 2.25 Å and 2 P at 2.70 Å, where P had 3 Fe at 2.24 Å and 3 P at 2.24 to 2.72 Å (of which 1 P is now 2.71 Å away).", "At a charge of 0 the defect can capture an electron from the conduction-band bottom, which frees 0.88 eV. The atoms then move, by 0.7 amu^½ Å in mass-weighted distance, and give 0.14 eV to phonons, so the emission peaks at 0.74 eV. Of that relaxation, 0.04 eV is the correction for the cell's size, mostly for the ions' polarisation beyond it. The motion and its forces are only those within the cell. By the forces that set off that motion, the phonons' mean energy is 52 meV, and so the Huang–Rhys factor is 2.7. That makes the band 0.20 eV wide at half its height in the cold, and 0.23 eV at 300 K. The two states' parabolas cross 0.96 eV up, which is the classical barrier to capture without light. Any error in HSE06's gap passes into these energies. Stiff modes rule the phonons' mean energy, so the Huang–Rhys factor is a lower bound. In our tests in GaN, this method's emission peaks were 0.15 to 0.9 eV too low.", "Not every starting structure settled in the search for a distortion that traps a hole at a charge of −1, so a lower state at a charge of 0 may have been missed.", "The level (+1/0) lies inside r²SCAN's own valence band, and would leave the gap if it moved with that edge to HSE06's. Only the nearest neighbours are listed, so longer bonds may be left out. HSE06 may make the gap of a non-magnetic compound of Fe far too wide, as it does pyrite's by over 1 eV, so levels may lie nearer one edge or both than is given. The edges' error also passes into the formation energies of charged states, and of those with a shallow or localised carrier.", "The remaining notes are on the crystal's structure and ground state.", "At its size, the gap in r²SCAN is typically 20 to 40% too narrow, by our tests, and can be under half the real one."]}, "run_times": {"this_property": ["Our DFT code, r²SCAN single point (6 atoms, 108 k-points): 5 s on 4 vCPUs (AMD EPYC).", "Our DFT code, HSE06 single point with band energies (6 atoms, 250 k-points, bands at 5 k-points): 66 s on 16 vCPUs (AMD EPYC).", "Our DFT code, r²SCAN single point with band energies (6 atoms, 270 k-points, bands at 4 k-points): 5 s on 4 vCPUs (AMD EPYC).", "Our DFT code, r²SCAN DFPT Γ-point phonons, permittivity and Born charges with their ground state (6 atoms, 320 k-points, further k-points of its own for the field's response): 24 s on 16 vCPUs (AMD EPYC).", "pydefect, finite-size charge corrections, 21 runs: 1 to 3 s each on 4 vCPUs (AMD EPYC), summing to 48 s.", "Its runs, timed or not, include those on the perfect crystal, and any on an element, but not those behind its hull of competing phases."]}}